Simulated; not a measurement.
{"film": "amorphous InGaZnO₄ of low density (5.24 g/cm³)", "defect": "an oxygen vacancy", "method": "Plane-wave PAW DFT in VASP 6.6.1, with the potentials In_d, Ga_d_GW, Zn, O and H, at 450 eV, in a periodic amorphous cell of about 72 metal atoms, made self-consistent at the one k-point (¼, ¼, ¼). Each run begins with a rough one in PBEsol, which in a charged cell gives a BRMIX warning, as it starts from neutral atoms. Every run is a single point at a structure that r²SCAN relaxed in our DFT code, in a cell that a learned potential had quenched. A defect's structure is a minimum from a search about one site. It needn't be the lowest there, nor its charge the stable one. The cell has one defect for about 100 O, and a uniform background cancels any charge. Its O are matched to the perfect film's by the least movement, which also names any vacant site, and a distance from the defect is from the nearest of that site and its H. r²SCAN and LAK are meta-GGAs, and HSE06 is a screened hybrid. A shift is a core electron's binding energy, as XPS sees it, less its element's mean in the perfect cell. An initial-state shift has no hole, and is that of the depth of r²SCAN's 1s level, for the metals too. A shift with the hole comes from the cost in total energy of taking an electron from one atom's O 1s, In 3d, Ga 2p or Zn 2p shell and out of the cell, while the valence electrons relax, without spin, and the atoms and the other core electrons are held. That cost less the 1s level's depth is set against its mean over eight O, or two atoms of that metal, drawn at random from the perfect cell, and the difference is added to the initial-state shift. A defect's cell is aligned with the perfect one on the levels of the half of the atoms that lie furthest from the defect. The atoms described are any hydroxyl's O, the nearest metal to any H on metal and, where electrons are trapped, the nearby metal or pair of metals whose spheres gain most s electrons in r²SCAN. Beside an H, those must also match the metals that hold the electrons in our DFT code. If that leaves no O or no metal, the most changed one is added, which is that within 4 Å whose 1s level the defect moves most, up or down. In, Ga and Zn count as bonded to O within 2.65, 2.35 and 2.5 Å, and to H within 2.45, 2.2 and 2.25, and H to O within 1.3.", "film's_making": "The film is modelled by 8 cubic, periodic and stoichiometric cells of 168 atoms, with no surface and no hydrogen of their own. A learned potential cooled each from a melt, at 10 K/ps from 1,900 to 700 K, in a swollen box that it then released, which left it less dense, with wider voids. r²SCAN relaxed the cells to zero pressure, though a cube keeps a shear stress of about 1 GPa, and aged them: it put a vacancy (neutral, and +2) or a proton at each O, or a hydride beside each metal atom, relaxed, undid that and relaxed again, and kept any form that was over 0.04 eV lower with no O–O or metal–metal bond. A wider search can still find lower ones. A sputtered or ALD film isn't made so, and its structure may differ.", "known_errors": "An initial-state shift can have the wrong sign beside a defect: in our first 450 or so defects, r²SCAN's hole added 0.4 to 1.0 eV at a hydroxyl, and took 0.3 to 1.0 eV from a metal with trapped electrons, 0.2 ± 0.1 from a hydride's metal and 0.1 ± 0.2 from an O beside a vacancy. Beside a charged defect that was alone, with no free carriers, the shifts would be roughly 0.2 eV higher for each positive charge and lower for each negative one, which can be 100% of them, and that isn't added. The few drawn atoms leave the zero of the shifts with a hole unsure by about 0.04 eV, or 8% of a shift of 0.5 eV. In five defects' cells, a cutoff of 600 eV or four k-points moved r²SCAN's shifts by at most 0.01 eV, or 2% of their mean size. Between gases, such shifts were within about 5% of those of PySCF with all electrons, though each metal had only two or three gases. No larger cell was tried, and no second code has repeated a film.", "lab_check": "Against hydroxyls' measured O 1s shifts in eight crystalline hydroxides and oxyhydroxides, r²SCAN's were 14% (0.16 eV) off on average, mostly too small, which passes our bar of 25%. LAK's and HSE06's were 12% off. In amorphous InGaZnO₄, ZnGa₂O₄ and ZnAl₂O₄, seven separations of O 1s from a metal's line, less the same in that metal's own oxide, were 92% (0.23 eV) off in r²SCAN, which misses that bar, though the sources themselves scatter by 0.1 to 0.3 eV. The shifts of metal–metal bonds in GaSe and InSe had the right sign and were 33% too small, but are too few for a test. No shift at a vacancy or a hydride was checked.", "series": "XPS shifts: oxygen vacancies in amorphous InGaZnO₄ of low density (5.24 g/cm³)", "cell": {"name": "cell 7, site 102, from a later search", "atoms_with_no_defect": "In24 Ga24 Zn24 O96", "side_Å": 13.43, "film's_density_g/cm³": 5.24}, "charge": "+2", "metals_about_the_vacant_site_in_the_perfect_film": "InGaZn", "atoms_within_4_Å_of_the_defect_or_described_below,_by_their_numbers_in_this_cell,_xyz_in_Å": "the vacant site: 0.00 0.00 0.00; Zn 49: 1.24 0.91 -0.92; O 83: -0.59 1.45 -1.02; In 12: -2.16 0.74 0.13; O 115: -1.66 -0.70 1.64; Ga 40: -0.01 -1.26 2.19; O 101: 1.70 -0.68 1.99; O 80: 2.62 -0.50 -0.75; O 107: 2.05 2.35 0.21; O 93: -3.19 -0.49 -1.15; Ga 39: 3.05 -1.40 0.83; O 133: 0.13 -3.04 1.69; O 138: 2.55 1.51 -2.42; O 152: -3.12 1.98 1.37; In 1: -1.18 2.78 -2.57; Ga 29: 1.03 3.76 0.87", "about_this_form": ["The film doesn't go back once this defect is undone, so its changes include a lasting rearrangement."], "atoms": [{"line": "O 1s of atom 83", "is": "the most changed O within 4 Å", "neighbours_(and_how_many_O_each_metal_has)": "Zn at 1.92 Å (4 O), In at 2.07 Å (4 O), In at 2.12 Å (4 O)", "from_the_defect_Å": 1.87, "in_the_perfect_film": "In at 1.97 Å (4 O), Zn at 2.01 Å (4 O), In at 2.07 Å (5 O)", "moved_from_there_Å": 1.45, "initial-state_shift_in_r²SCAN_eV": 0.57, "of_which_the_change_from_the_perfect_film_eV": 1.2, "shift_with_the_hole_eV": {"r²SCAN": 0.27, "LAK": 0.29, "HSE06": 0.29}}, {"line": "In 3d of atom 12", "is": "the most changed metal within 4 Å", "neighbours": "O at 2.00, 2.06, 2.07 and 2.14 Å; nearest metal Zn at 3.34 Å", "from_the_defect_Å": 2.29, "in_the_perfect_film": "O at 2.05, 2.07, 2.11, 2.16 and 2.17 Å; nearest metal Zn at 3.04 Å", "moved_from_there_Å": 0.17, "initial-state_shift_in_r²SCAN_eV": 0.35, "of_which_the_change_from_the_perfect_film_eV": 0.96, "shift_with_the_hole_eV": {"r²SCAN": 0.38, "LAK": 0.35, "HSE06": 0.45}}], "other_atoms_within_4_Å": {"columns": "the atom (and its neighbours), its distance from the defect in Å, its initial-state shift in r²SCAN, and the change in that from the perfect film, in eV", "rows": ["Zn 49 (4 O) 1.80 0.50 -0.15", "O 115 (InGa2) 2.44 0.94 0.89", "Ga 40 (4 O) 2.53 0.45 0.24", "O 101 (InGa2) 2.70 0.42 0.08", "O 80 (Ga2Zn) 2.77 0.13 -0.05", "O 107 (InGaZn2, was In2GaZn) 3.13 0.12 -0.64", "O 93 (InGaZn) 3.43 0.36 0.63", "Ga 39 (4 O) 3.46 -0.32 -0.10", "O 133 (Ga2Zn) 3.48 0.48 0.16", "O 138 (In2GaZn) 3.82 0.12 -0.15", "O 152 (InZn2) 3.94 -0.38 0.32", "In 1 (4 O) 3.96 0.51 0.17", "Ga 29 (4 O) 4.00 -0.10 -0.17"]}, "initial-state_shifts_in_r²SCAN_of_the_cell's_95_O": {"mean_change_from_the_perfect_film_of_the_9_within_4_Å_eV": 0.27, "greatest_eV": {"here": 1.25, "at_the_same_sites_in_the_perfect_film": 0.86}, "number_over_+0.8_eV": {"here": 3, "at_the_same_sites_in_the_perfect_film": 1}}, "rough_addition_to_the_shifts_beside_the_defect_if_it_were_alone,_with_no_background_or_free_carriers,_as_a_point_charge_in_the_film's_calculated_static_permittivity_eV": 0.5, "mean_seconds_for_one_hole_on_16_vCPUs,_with_the_last_two_starting_from_r²SCAN's_orbitals": {"the start in PBEsol": 230, "r²SCAN": 364, "LAK": 488, "HSE06": 2382}, "run_times": ["r²SCAN ground state, with core levels and field gradients, in VASP, 2 runs (167 to 168 atoms): 525 to 739 s each on 16 vCPUs (AMD EPYC).", "single points with a core hole in r²SCAN, then LAK, then HSE06, in VASP, 2 runs (167 atoms): 3,408 to 3,525 s each on 16 vCPUs (AMD EPYC, Intel Xeon).", "LAK ground state, with core levels and field gradients, in VASP (167 atoms): 1,174 s on 16 vCPUs (AMD EPYC).", "HSE06 ground state, with core levels and field gradients, in VASP (167 atoms): 2,943 s on 16 vCPUs (AMD EPYC)."]}